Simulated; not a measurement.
{"material": "monolayer PdS₂ on Mo(110)", "family": "contacts to monolayer semiconductors", "design": {"channel": "PdS2", "contact": "Mo", "face": null}, "method": "r²SCAN+rVV10 with PAW at 420 eV and 0.1 eV of Gaussian smearing relaxes one sheet on a slab at least 6.5 Å thick, from a structure that the learned potential PET-MAD has chosen and relaxed. A metal's values are the mean of two thicknesses. The free sheet's band edges are HSE06's, with spin–orbit shifts from r²SCAN in VASP.", "check_against_measurements": {"summary": "Against published spectra of 18 monolayers on clean conductors (such as those of Bruix et al.), hole barriers were 0.20 eV off (root mean square, and 0.64 at worst), and the change from one channel to another 0.13 eV off, while three monolayer transistors' electron barriers (Xing et al. and Liu et al.) were 0.16 to 0.63 eV under the calculated ones. The change from one contact to another is much less sure: in those spectra it was 0.23 eV off, no better than predicting no change (0.20), and in devices, mostly of thicker flakes that were calculated as one sheet, it was 0.34 eV off against 0.42, a gain that rests on one laboratory's series, with only 5 of 14 large calculated changes measured at half their size or more. One more measured contact gave no result, as its relaxation didn't settle. A later comparison, with one spectrum each of MoSSe, WSSe, PtTe₂, phosphorene, arsenene and PbI₂ (such as that of Sakano et al.), was worse: their hole barriers were 0.38 eV off (0.73 for phosphorene), and a change of channel 0.41 eV, against 0.73 for predicting none. Beyond those, only the dichalcogenides of Mo and W, PtSe₂, InSe and GaSe were compared. The other properties, the metallic compounds and most of the other contacts weren't.", "properties": {"electron barrier": {"bar": "missed, with an error of 0.23 eV in a change of contact in spectra, against 0.20 for predicting no change, though it met the bar in devices and, over all the spectra, for a change of channel", "least_change_taken_as_resolved": "0.45 eV"}, "hole barrier": {"bar": "missed, with an error of 0.23 eV in a change of contact in spectra, against 0.20 for predicting no change, though it met the bar in devices and, over all the spectra, for a change of channel", "least_change_taken_as_resolved": "0.45 eV"}}, "failed": {"a barrier's change between two contacts, against spectra": "an error in a change of 0.23 eV, against a bar of 0.40 and 0.20 for predicting no change, though it beat that against devices"}}, "no_result": "The atoms were still rearranging after 53 steps of relaxation.", "run_times": ["starting structure from the learned potential PET-MAD, 2 runs (118 to 140 atoms): 123 to 186 s each on 16 vCPUs (AMD EPYC).", "r²SCAN+rVV10 relaxation in our DFT code, 6 runs (118 to 140 atoms): 848 to 5,619 s each on 60 vCPUs (AMD EPYC, Intel Xeon).", "r²SCAN+rVV10 single point in our DFT code (140 atoms): 352 s on 60 vCPUs (Intel Xeon).", "r²SCAN+rVV10 single points on the whole and its two parts in our DFT code (140 atoms): 425 s on 60 vCPUs (AMD EPYC)."]}